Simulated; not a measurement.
{"formula": "Ag2HgGeTe4", "space_group": "I-4", "property": "Bader charges", "method": {"name": "r²SCAN+rVV10, with Bader's analysis of the density", "program": "our DFT code", "known_error": "In our tests on over 100 crystals, our DFT code's and VASP's mean charges of an element differed by 0.01 e in the median, and by about 0.3 e at most, in perchlorates, where our DFT code's match a calculation with all the electrons."}, "notes": ["A Bader charge is not an oxidation state: in a salt it's usually smaller, and in an alloy it also counts how the atoms share the space.", "Our own script averages the atoms' charges, and gives any maximum of the density on a bond between two like atoms of a non-metal or metalloid to those atoms.", "The values leave out spin–orbit coupling.", "The remaining notes are on the crystal's structure and ground state.", "r²SCAN+rVV10 puts Cu's and Ag's filled d levels too high, so such a compound's gap is typically 0.6 to 1.1 eV too narrow, and can close.", "With spin–orbit coupling a gap in r²SCAN+rVV10 is usually too narrow, so it needn't be nearer the real one than the gap without."], "values": {"mean_charges_e": {"Ag": 0.14, "Hg": 0.15, "Ge": 0.47, "Te": -0.23}, "mean_basin_volumes_Å3": {"Ag": 25.4, "Hg": 29.3, "Ge": 21.1, "Te": 38.1}}, "structure": {"cell": {"a": 6.38, "c": 12.457}, "sites": [["Ag", "2a", 0, 0, 0], ["Ag", "2c", 0, 0.5, 0.25], ["Hg", "2b", 0, 0, 0.5], ["Ge", "2d", 0, 0.5, 0.75], ["Te", "8g", 0.2333, 0.2568, 0.8696]], "relaxed_in": "r²SCAN+rVV10", "starting_structure": "a calculated one, made by putting other elements into a structure from the Materials Project or the Crystallography Open Database and relaxing it with the learned potential PET-OMat"}, "ground_state": {"method": "r²SCAN+rVV10", "program": "our DFT code", "energy_above_hull_meV_per_atom": 7, "magnetic_order": "none"}, "run_times": {"this_property": ["Our DFT code, r²SCAN+rVV10 single point with Bader charges (8 atoms, 144 k-points): 35 s on 4 vCPUs (AMD EPYC)."]}}